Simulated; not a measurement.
{"property": "capture of carriers at a defect's level", "host": "Hf₀.₅Zr₀.₅O₂ in hafnia's polar orthorhombic form, with Hf and Zr in alternate (001) planes", "formula": "HfZrO4", "space_group": "Pc", "defect": "N on a site of O next to Sr on a site of Hf", "symbol": "N_O–Sr_Hf", "level": "(+1/0)", "lies_on": "site 2 of O's 4 kinds (2 Hf and 1 Zr at a mean 2.11 Å in the crystal)", "method": "Every value is calculated by DFT, and not measured, in our plane-wave PAW DFT code. Each is under its method's name: the screened hybrid HSE06; DD-r²SCAN, which is r²SCAN with a share of 1/ε∞ = 0.205 of unscreened exact exchange; the middle-range hybrid HISS; or plain r²SCAN, whose gap is too narrow. The cell has 144 sites, on r²SCAN's lattice, with one mean-value k-point and smooth cutoffs centred on 510 eV (HSE06 and HISS) and 540 eV (DD-r²SCAN and r²SCAN). Each charge's start came from a search of many sites, shapes and spins in r²SCAN and HSE06, on an earlier build. HSE06 relaxed those starts. To find two states that a downhill path joins, one charge's structure is then given the other charge and relaxed. Each method relaxed both states at those spins, and followed each along the line through the minima, with closed shells kept unpolarised. Lower electronic states were searched for at both minima's structures, and not at the other points. The points take a looser SCF tolerance than the default, which moved a test's energy by under 0.2 meV. Where the carrier leaves its orbital on the defect, the difference of the two curves is extended as a straight line. Levels have Kumagai and Oba's correction (Phys. Rev. B 89, 195205), and count from that method's own band edges. The ions beyond the cell are added, as a second vibration that a point charge displaces, to the relaxation energies, Huang–Rhys factors, light, barriers and cross-sections. Cross-sections follow Alkauskas, Yan and Van de Walle (Phys. Rev. B 90, 075202), on each method's anharmonic curves. All take HSE06's electron–phonon coupling with the bands within 26 meV of the edge, uncorrected for the cell's charge, and a point charge's Sommerfeld factor at HSE06's harmonic mean mass. That analysis is by our own code. There is no spin–orbit coupling, dispersion term, vibrational entropy or narrowing of the gap by vibrations.", "lab_check": {"result": "This kind missed most of the marks that were set before it was compared with measurements. Only its levels passed. The figures are HSE06's, mostly for Si, Ge and GaN, and no gate oxide or silicon nitride was checked.", "levels": "Passed in HSE06 and DD-r²SCAN, and missed in the other two. 55 of 57 were found, and missed by 0.13 eV on average (10% of the gap), and by up to 0.67. DD-r²SCAN's missed by 0.13, HISS's by 0.18 and r²SCAN's by 0.28. Differences within a host missed by 0.14 eV, which is 90% of their mean size, though those over 0.2 eV had the right sign in 93% of pairs. The only three in oxides (Ga₂O₃ and ZnO) were all about 0.4 eV too shallow (34 to 71% of their depth). HSE06's gaps of GaN and AlN are 8% too narrow, and the other hybrids' 5 to 16% too wide. Oxides' gaps may be further off.", "relaxation_energies": "Missed. 20 were too large by 0.17 eV on average (53% of the measured mean), as an offset and not a factor, and the other hybrids' were larger still. In GaN about 0.07 eV of that comes from how the measured ones are defined. Changes within a host were good to 28%, and those over 0.1 eV had the right sign in 96% of pairs. Ten phonon energies were 37% too low, largely as they leave out the ions beyond the cell.", "light": "Missed. All 16 energies were too low, by 0.45 eV on average (17%; DD-r²SCAN's missed by 12% and HISS's by 11%) and by up to 1.3 in ZnO, though changes over 0.2 eV within a host all had the right sign. Ten widths in GaN were within 11% on average, but their order was unreliable.", "cross_sections": "Missed badly. 30 of 44 got a value. The 16 that release under three times their relaxation energy were off by a median factor of 10, and by up to 10⁵. The other 14 were off by a median factor of about 6,000, and by up to 10¹⁰ or more, nearly all too low, as were all 7 at attractive centres.", "barriers": "Missed. The cross-sections' own had a value for only 11, which missed by 0.02 eV on average, or as much as their size. Of the 16 classical barriers on the curves, 8 were under 0.1 eV, and the rest were 0.12 to 2.3 eV. So a high barrier or a small cross-section here doesn't show that the real capture is slow."}, "known_error": "A random sample, of 69 levels of 25 defects, was repeated in HSE06 in a cell about twice as large, at one k-point. In gaps over 2 eV the levels moved by 0.3% of the gap on average, the relaxation energies by 1.5% of their mean and the barriers by 5% of theirs. In narrower gaps those were 1.3%, 7% and 27%, the last mostly in a few cases. Cross-sections typically moved under twofold, but at worst by over 10⁵ (in Ge). By the later, fuller set of those repeats, about one in nine distances between the minima, and one in seven Huang–Rhys factors, moved by 10% or more. Searching 26 crossings in all coordinates changed their barriers by about 20% of their mean, and lowered 5 by over 0.1 eV. In a small cell, VASP's HSE06 repeated 172 sums of the two relaxation energies to 0.3% of their mean in the wider gaps, and to 0.5% in the narrower. In one more it ended in another electronic state, and was 55% higher. A barrier that rests on an extended curve is rough. Searching 61 defects again, with three times the random moves, found a lower state at 7 of their 183 stable charges (4%).", "definitions": "Q is the mass-weighted distance along the straight line from the higher charge's minimum (x = 0) to the lower's (x = 1). A charge's relaxation energy is its energy at the other's structure above its own minimum. Its phonon energy is from the cell's curvature along Q about that minimum, and its Huang–Rhys factor counts the phonons in its relaxation. A barrier on the curves is the least classical energy at which the two states meet, with the carrier at its band's edge. Tunnelling or a crossing off the line can make a real activation energy far lower, and a repulsive centre's field adds to it. Marcus's is (released − λ)²/4λ, for the mean relaxation energy λ, where the two are within twofold. A capture is inverted if it releases more than the final charge's relaxation energy. Light's energies are vertical ones, between the level and that band's edge. They're given where they lie in the gap and both charges keep the carrier on the defect, and don't show that it glows. A width is at half height, for a Gaussian. It takes one vibration along the line for all those in the cell, and so is narrower than they would give wherever soft and stiff ones both take part. A cross-section is for direct capture by many phonons alone, into one final structure, and is the coefficient over √(3kT/m), with the density-of-states mass. It leaves out capture through excited or hydrogen-like states, other vibrations, Auger capture and light, so a real one can be far larger. The carrier is taken to be in its band, though many oxides trap holes by themselves. A host's atom between the sites, with an empty site beside it, has sometimes just swung aside by about 1 Å, with its bonds whole. A small v is a vacancy.", "notes_with_values_in_HSE06_unless_they_name_another_method": ["In this host HSE06 traps a hole with no defect, about 0.35 eV from its band's edge. So a defect binds one only by as much as its level is deeper than that.", "Some of these results are doubtful; see the notes after them."], "band_gap_eV": {"HSE06": 5.62, "DD-r²SCAN": 6.33, "HISS": 6.49, "r²SCAN": 4.47}, "level_above_valence_band_eV": {"HSE06": 1.76, "DD-r²SCAN": 1.88, "HISS": 2.2, "r²SCAN": 0.8}, "distance_between_the_minima_u½Å": {"HSE06": 5.77, "DD-r²SCAN": 5.72, "HISS": 5.84, "r²SCAN": 5.58}, "longest_move_of_an_atom_Å": {"HSE06": 0.89, "DD-r²SCAN": 0.89, "HISS": 0.91, "r²SCAN": 0.86}, "part_of_each_relaxation_energy_from_ions_beyond_the_cell_eV": 0.29, "states": [{"charge": 1, "net_spin_μB": 0, "structure_in_HSE06": "One N lies between the sites, with 2 O at 1.43 to 1.46 Å, 1 Zr at 2.17 Å, 1 Hf at 2.21 Å and 1 Sr at 2.80 Å. One Sr lies 0.31 Å from a 7-fold site of Hf, with 7 O at 2.35 to 2.88 Å and 1 N at 2.80 Å. A 3-fold site of O is empty, 1.07 Å from the N and 1.75 Å from the Sr. Those two atoms are 2.80 Å apart. Of the host's other atoms, these have drawn together: Hf–O from 3.28 to 2.30 Å. Of the host's other atoms, these have drawn apart: Hf–O from 2.13 to 3.05 Å.", "relaxation_energy_eV": {"HSE06": 2.14, "DD-r²SCAN": 2.14, "HISS": 2.46, "r²SCAN": 1.47}, "phonon_energy_meV": {"HSE06": 73, "DD-r²SCAN": 73, "HISS": 78, "r²SCAN": 68}, "Huang_Rhys_factor": {"HSE06": 29.0, "DD-r²SCAN": 29.0, "HISS": 31.0, "r²SCAN": 21.0}}, {"charge": 0, "net_spin_μB": 1, "structure_in_HSE06": "One N lies 0.95 Å from a 3-fold site of O, with 1 O at 1.37 Å, 1 Hf at 2.17 Å, 1 Zr at 2.18 Å and 1 Sr at 2.71 Å. One Sr lies on a 7-fold site of Hf, with 7 O at 2.34 to 2.92 Å and 1 N at 2.71 Å. Those two atoms are 2.71 Å apart. Of the host's other atoms, these have drawn together: Hf–O from 3.28 to 2.28 Å.", "relaxation_is_a_rough_one_from_an_extended_curve_in": "HSE06, DD-r²SCAN, HISS and r²SCAN", "relaxation_energy_eV": {"HSE06": 4.26, "DD-r²SCAN": 4.6, "HISS": 5.15, "r²SCAN": 4.09}, "phonon_energy_meV": {"HSE06": 39, "DD-r²SCAN": 39, "HISS": 40, "r²SCAN": 38}, "Huang_Rhys_factor": {"HSE06": 110.0, "DD-r²SCAN": 110.0, "HISS": 120.0, "r²SCAN": 100.0}}], "electron_capture": {"reaction": "N_O–Sr_Hf(+1) + e⁻ → N_O–Sr_Hf(0)", "centre": "attractive", "energy_released_eV": {"HSE06": 3.86, "DD-r²SCAN": 4.45, "HISS": 4.29, "r²SCAN": 3.66}, "barrier_rests_on_an_extended_curve_in": "HSE06, DD-r²SCAN, HISS and r²SCAN", "barrier_on_the_curves_eV": {"HSE06": 0.03, "DD-r²SCAN": 0.0, "HISS": 0.08, "r²SCAN": 0.03}, "Marcus's_barrier_eV": {"HSE06": 0.03}, "no_cross_section": "No usable electron–phonon coupling was obtained."}, "hole_capture": {"reaction": "N_O–Sr_Hf(0) + h⁺ → N_O–Sr_Hf(+1)", "centre": "neutral", "energy_released_eV": {"HSE06": 1.76, "DD-r²SCAN": 1.88, "HISS": 2.2, "r²SCAN": 0.8}, "barrier_on_the_curves_eV": {"HSE06": 0.09, "DD-r²SCAN": 0.05, "HISS": 0.04}, "Marcus's_barrier_eV": {"HSE06": 0.16}, "no_cross_section": "No usable electron–phonon coupling was obtained."}, "agreement_between_methods": {"the_level_lies": {"in the gap's lower half": "HSE06, DD-r²SCAN, HISS and r²SCAN"}, "the_lower_barrier_on_the_curves_is": {"the electron's": "HSE06 and r²SCAN", "neither, within 0.05 eV or both too high": "DD-r²SCAN and HISS"}, "the_electron's_capture_is": {"not inverted": "HSE06, DD-r²SCAN, HISS and r²SCAN"}, "the_hole's_capture_is": {"not inverted": "HSE06, DD-r²SCAN, HISS and r²SCAN"}, "range_of_λ_among_the_hybrids_as_percent_of_its_mean": 18}, "atoms_in_HSE06": {"orbital_that_takes_the_carrier": "By Löwdin's projections at x = 0.5 and one k-point, which can make like atoms differ, it has 51% on N1 (mostly p), 22% on O1 (mostly p) and 9% on O2 (mostly p), and 1% on the half of the atoms that is furthest from the defect.", "bonds_and_near_distances_that_change_most_Å_from_+1_to_0": ["O1–N1 1.429 → 2.679", "Hf3–O1 3.046 → 2.136", "Hf2–N1 3.281 → 2.993", "Zr1–O4 2.974 → 3.173", "Zr2–O1 2.249 → 2.053", "O11–Zr2 2.139 → 2.306"], "columns": "atom | place at x = 0, in Å from the defect's middle | move to x = 1, in Å | moments at x = 0 and 1, in μB | Bader charges likewise", "nearest_atoms": ["N1 | -0.65 0.96 -0.55 | 0.22 0.13 0.32 | 0.00 0.64 | -0.30 -0.54", "Sr1 | 0.68 -1.21 0.62 | 0.02 -0.01 0.01 | 0.00 0.01 | 1.62 1.61", "O1 | -1.08 0.38 -1.78 | -0.10 -0.15 -0.88 | 0.00 0.03 | -0.91 -1.36", "O2 | -0.68 2.41 -0.72 | 0.04 -0.03 0.10 | 0.00 0.17 | -0.94 -0.90", "Zr1 | 0.83 1.34 -2.10 | -0.18 -0.03 -0.02 | 0.00 0.01 | 2.65 2.67", "Hf1 | -2.21 1.02 1.02 | 0.01 0.02 0.00 | 0.00 0.02 | 2.73 2.71", "O3 | -0.67 -2.54 2.00 | 0.00 0.00 -0.01 | 0.00 0.00 | -1.36 -1.37", "O4 | 2.63 -0.23 -0.32 | 0.04 -0.05 0.06 | 0.00 0.00 | -1.38 -1.37", "O5 | 1.46 -0.35 2.72 | 0.00 -0.01 0.03 | 0.00 0.00 | -1.33 -1.34", "O6 | -0.84 -2.59 -0.69 | 0.00 0.04 -0.04 | 0.00 0.00 | -1.37 -1.38", "O7 | 2.02 -2.88 -0.70 | 0.00 -0.01 0.01 | 0.00 0.00 | -1.38 -1.38", "O8 | 2.12 -2.82 1.96 | 0.01 -0.01 0.02 | 0.00 0.00 | -1.37 -1.37", "O9 | -2.68 -0.61 -0.04 | 0.05 0.09 -0.11 | 0.00 0.02 | -1.35 -1.37", "O10 | -1.12 0.11 2.44 | -0.01 0.02 0.03 | 0.00 0.01 | -1.37 -1.37", "Zr2 | -2.18 -1.58 -1.85 | 0.07 0.11 -0.13 | 0.00 0.00 | 2.73 2.73", "Hf2 | 0.87 3.60 0.69 | 0.03 0.01 0.01 | 0.00 0.02 | 2.78 2.77", "Zr3 | -2.15 3.62 -1.86 | -0.02 0.02 -0.02 | 0.00 0.01 | 2.74 2.73", "Hf3 | -1.80 1.39 -4.56 | 0.03 -0.12 0.13 | 0.00 0.00 | 2.76 2.78", "O11 | -3.42 -2.84 -0.65 | 0.01 0.02 0.00 | 0.00 0.00 | -1.36 -1.38"]}, "curves_in_HSE06": {"columns": "x | Q in u½Å | the cell's energy in eV above its own minimum, of N_O–Sr_Hf(+1) | of N_O–Sr_Hf(0). Brackets mark a point that the curve leaves out, as one charge's electrons are changing their state there or before it, and a dash one that wasn't obtained.", "points": ["-0.27 | -1.56 | 2.673 | –", "-0.22 | -1.25 | 1.455 | –", "-0.16 | -0.90 | 0.626 | –", "-0.12 | -0.67 | 0.312 | (4.031)", "0.00 | 0.00 | 0.000 | (3.611)", "0.12 | 0.72 | 0.190 | 3.191", "0.25 | 1.44 | 0.560 | 2.409", "0.38 | 2.16 | 0.935 | 1.668", "0.50 | 2.89 | 1.244 | 1.090", "0.62 | 3.61 | 1.468 | 0.642", "0.75 | 4.33 | 1.617 | 0.304", "0.88 | 5.05 | 1.727 | 0.082", "1.00 | 5.77 | 1.856 | 0.000", "1.17 | 6.73 | 2.198 | 0.184", "1.29 | 7.47 | 2.722 | 0.642", "1.42 | 8.17 | 3.563 | 1.445", "1.53 | 8.84 | 4.791 | 2.647"]}, "host_crystal": {"primitive_cell_Å": ["0.0000 5.0511 0.0000", "-0.0077 0.0000 5.0781", "5.2654 0.0000 -0.0080"], "supercell_matrix": [[-2, 1, -1], [1, -2, -1], [-1, -2, 1]], "nearest_image_Å": 12.5, "means_over_directions_in_r²SCAN": {"optical_permittivity": 4.88, "static_permittivity": 23.6, "mean_longitudinal_optical_phonon_meV": 83}, "masses_of_one_band_and_valley_in_HSE06": {"electron": {"density_of_states": 1.8, "harmonic_mean": 1.8}, "hole": {"density_of_states": 2.5, "harmonic_mean": 1.7}}}, "notes_on_the_results": {"notes_with_values_in_HSE06_unless_they_name_another_method": ["This N_O–Sr_Hf(+1) lies 0.41 eV above the lowest that was found at that charge, and so is metastable. The level between the two charges' lowest states is at 2.17 eV from the valence band's edge.", "In N_O–Sr_Hf(+1), N has left its site.", "At the other charge's structure N_O–Sr_Hf(+1) has a lower electronic state than the one whose values are given: by 0.23 eV in HSE06 (net spin 2 μB), 0.38 eV in DD-r²SCAN (net spin 2 μB), 0.20 eV in HISS (net spin 0 μB) and 0.28 eV in r²SCAN (net spin 2 μB).", "In HSE06, DD-r²SCAN, HISS and r²SCAN an atom moves by over 0.6 Å, so one straight vibration describes the change only roughly.", "In HISS the carrier changes its orbital on the defect between the minima. The curves keep to one orbital, so barriers beyond that change are less sure."]}, "run_times": ["HSE06 relaxation and search for lower electronic states in our DFT code, 4 runs (144 atoms): 29 to 41 s each on one H100.", "HSE06 in our DFT code: both charges' relaxations, the points of both curves, and the searches for lower electronic states (144 atoms): 351 s on one H100.", "HSE06 relaxation of the perfect supercell, and band edges in the primitive cell, in our DFT code (144 atoms): 24 s on one H200.", "HSE06 electron–phonon couplings with the band edges in our DFT code (144 atoms): 78 s on one H100.", "DD-r²SCAN in our DFT code: both charges' relaxations, the points of both curves, and the searches for lower electronic states (144 atoms): 430 s on one H100.", "DD-r²SCAN relaxation of the perfect supercell, and band edges in the primitive cell, in our DFT code (144 atoms): 24 s on one H200.", "HISS in our DFT code: both charges' relaxations, the points of both curves, and the searches for lower electronic states (144 atoms): 466 s on one H100.", "HISS relaxation of the perfect supercell, and band edges in the primitive cell, in our DFT code (144 atoms): 34 s on one H200.", "r²SCAN in our DFT code: both charges' relaxations, the points of both curves, and the searches for lower electronic states (144 atoms): 1,158 s on 32 vCPUs (Intel Xeon 6975P-C).", "r²SCAN relaxation of the perfect supercell, and band edges in the primitive cell, in our DFT code (144 atoms): 17 s on 32 vCPUs (AMD EPYC)."]}